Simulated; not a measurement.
{"series": "Knocking atoms off aminated monoclinic HfO₂(001), with 3.8 bridging NH₂ and 3.8 bridging OH per nm², along the normal", "what_changes": "the kicked atoms", "about": "These values are gathered from the members' own records, and the series may have further members that aren't given here. A pair of members is compared in the methods that have both. The methods disagree on it if two put it in opposite orders, each by more than any stated margin, and it's otherwise too close to tell if one is within that margin. Signs are counted likewise. A percentage is null where the mean size is within the margin. Agreement between methods doesn't show that they're right.", "quantities": [{"quantity": "the least kick that takes it off, in eV", "methods_and_checks": ["Molecular dynamics in r²SCAN in VASP, on few k-points, with each threshold found to within 3%. Where surfaces are compared, each has one site, chosen for its few bonds to the host, and beside a foreign atom if any is. It needn't be the easiest site. A group's atoms all get the same velocity, and the threshold for a recoil of just one of them could be quite different. A sample was searched again in other functionals. Three thresholds in r²SCAN were checked against electron-beam damage. A threshold's largest part is the energy to free an atom, which was checked by 24 elements' cohesive energies, without zero-point or spin–orbit terms. In r²SCAN those are a mean of 0.36 eV (6%) off, and the differences between elements 0.51 eV (25%), of which 94% have the right sign. The three thresholds meet the marks that were set beforehand, and those differences miss theirs, of 20%. Neither check has a surface of this sort, so it's unchecked."], "members": [{"member": "H from atom 108, with 1 bond to O", "r²SCAN": 5.85}, {"member": "H from atom 124, with 1 bond to N", "r²SCAN": 5.41}, {"member": "Hf from atom 100, with 6 bonds to N and O", "note": "HfO(NH₂)(OH) leaves. Its own record lists doubts.", "r²SCAN": 12.0}, {"member": "Hf(NH₂) from atom 100, with 6 bonds to Hf and O", "note": "HfO(NH₂)(OH) leaves. Its own record lists doubts.", "r²SCAN": 14.4}, {"member": "NH₂ from atom 116, with 2 bonds to Hf", "r²SCAN": 5.79, "PBEsol": 6.01, "RPBE": 5.11}, {"member": "O from atom 112, with 2 bonds to Hf", "r²SCAN": 10.8}, {"member": "O from atom 92, with 3 bonds to Hf", "r²SCAN": 12.1}, {"member": "OH from atom 104, with 2 bonds to Hf", "r²SCAN": 8.19}]}, {"quantity": "the frozen removal energy, in eV", "methods_and_checks": ["In VASP, on few k-points. The energy to take the kicked atoms far away with every atom frozen, theirs and the slab's, as single points on the r²SCAN structure. The slab and the free atoms are each neutral, and each the lowest that a few starting spins led to. The other methods start from r²SCAN's electronic states, and only rVV10 has long-range dispersion. Nothing relaxes, so it's more than a desorption energy. It can't be measured."], "members": [{"member": "H from atom 108, with 1 bond to O", "r²SCAN": 5.23, "r²SCAN+rVV10": 5.26, "PBEsol": 5.33, "RPBE": 4.82, "HSE06": 5.38}, {"member": "H from atom 124, with 1 bond to N", "r²SCAN": 5.09, "r²SCAN+rVV10": 5.11, "PBEsol": 5.36, "RPBE": 4.96, "HSE06": 5.16}, {"member": "Hf from atom 100, with 6 bonds to N and O", "note": "Its own record lists doubts.", "r²SCAN": 23.49, "r²SCAN+rVV10": 23.82, "PBEsol": 23.75, "RPBE": 21.19, "HSE06": 23.66}, {"member": "Hf(NH₂) from atom 100, with 6 bonds to Hf and O", "note": "Its own record lists doubts.", "r²SCAN": 20.36, "r²SCAN+rVV10": 20.84, "PBEsol": 20.17, "RPBE": 17.55, "HSE06": 20.44}, {"member": "NH₂ from atom 116, with 2 bonds to Hf", "r²SCAN": 5.01, "r²SCAN+rVV10": 5.16, "PBEsol": 5.32, "RPBE": 4.4, "HSE06": 4.97}, {"member": "O from atom 112, with 2 bonds to Hf", "r²SCAN": 9.65, "r²SCAN+rVV10": 9.72, "PBEsol": 9.96, "RPBE": 8.96, "HSE06": 9.31}, {"member": "O from atom 92, with 3 bonds to Hf", "r²SCAN": 9.88, "r²SCAN+rVV10": 9.99, "PBEsol": 10.1, "RPBE": 9.06, "HSE06": 9.49}, {"member": "OH from atom 104, with 2 bonds to Hf", "r²SCAN": 6.69, "r²SCAN+rVV10": 6.82, "PBEsol": 6.92, "RPBE": 5.87, "HSE06": 6.5}], "agreement": {"margin": 0.1, "all methods": {"on_each_member's_sign": {"agree": 8, "disagree": 0}, "on_each_pair's_order": {"agree": 24, "disagree": 1, "too_close_to_tell": 3}}, "r²SCAN+rVV10 against r²SCAN": {"on_each_member's_sign": {"agree": 8, "disagree": 0}, "on_each_pair's_order": {"agree": 26, "disagree": 0, "too_close_to_tell": 2}, "mean_difference": 0.165, "mean_absolute_difference_as_percent_of_the_mean_size": 1.5, "mean_absolute_difference_in_changes_between_members_as_percent_of_their_mean_size": 2.2}, "PBEsol against r²SCAN": {"on_each_member's_sign": {"agree": 8, "disagree": 0}, "on_each_pair's_order": {"agree": 25, "disagree": 0, "too_close_to_tell": 3}, "mean_difference": 0.189, "mean_absolute_difference_as_percent_of_the_mean_size": 2.2, "mean_absolute_difference_in_changes_between_members_as_percent_of_their_mean_size": 2.1}, "RPBE against r²SCAN": {"on_each_member's_sign": {"agree": 8, "disagree": 0}, "on_each_pair's_order": {"agree": 25, "disagree": 1, "too_close_to_tell": 2}, "mean_difference": -1.07, "mean_absolute_difference_as_percent_of_the_mean_size": 10.1, "mean_absolute_difference_in_changes_between_members_as_percent_of_their_mean_size": 13.0}, "HSE06 against r²SCAN": {"on_each_member's_sign": {"agree": 8, "disagree": 0}, "on_each_pair's_order": {"agree": 27, "disagree": 0, "too_close_to_tell": 1}, "mean_difference": -0.0612, "mean_absolute_difference_as_percent_of_the_mean_size": 1.7, "mean_absolute_difference_in_changes_between_members_as_percent_of_their_mean_size": 3.3}}}]}